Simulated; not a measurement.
{"formula": "SrGaSn", "space_group": "P6_3/mmc", "property": "surface energy and work function", "of": {"face": "(1 0 -1 0)", "termination": "0.5 Sr (out of 2 Sr), with Ga (out of GaSn) at 1.32 Å, Sn (out of GaSn) at 2.63 Å, 1.5 Sr (out of 2 Sr) at 3.95 Å and GaSn at 5.27 Å beneath it as cut"}, "method": {"name": "r²SCAN on a slab", "program": "dft", "known_error": "In our r²SCAN tests, work functions were 0.2 eV too low on average and up to 0.7 (37 faces of 16 crystals), and five elements' mean surface energies within 21% of measurement; compounds' are untested."}, "notes": ["The surface stress is rough: in our test on one face of a metal, it went from 0.8 to 1.9 N/m with the mesh and the thickness.", "The cut isn't flat, but goes round some atoms.", "The cut breaks 13.9 Sr–Sn (3.43 to 3.65 Å), 4.6 Ga–Sn (2.76 Å) and 4.6 Sr–Ga (3.13 Å) bonds per nm², for the two new faces together.", "The slab is bare and stoichiometric. A learned potential (PET-OMat) chose its cut and starting positions, from which r²SCAN relaxed it, with its middle held. A reconstruction may have been missed, and no other thickness was tried.", "The values leave out spin–orbit coupling."], "values": {"surface_energy_J_per_m2": 0.88, "work_function_eV": 3.03, "tensile_surface_stress_averaged_over_directions_N_per_m": 0.9, "outer_atoms_move_out_from_slab_middle_A": {"Sr": -0.12}}, "structure": {"cell": {"a": 4.56, "c": 18.935}, "sites": [["Sr", "2a", 0, 0, 0], ["Sr", "2b", 0, 0, 0.25], ["Ga", "4f", "1/3", "2/3", 0.1607], ["Sn", "4f", "1/3", "2/3", 0.6164]], "relaxed_in": "r²SCAN", "starting_structure": "a measured one from the Crystallography Open Database", "slab": {"atoms": 36, "thickness_A": 11.8, "surface_cell": {"a": 4.56, "b": 18.94, "gamma": 90.0}}}, "ground_state": {"method": "r²SCAN", "program": "dft", "energy_above_hull_meV_per_atom": 0, "magnetic_order": "none"}, "run_times": {"this_property": ["The learned potential PET-OMat, first guess at the structure, which DFT may not use (12 atoms): 7 s on 4 vCPUs (Intel Xeon).", "The learned potential PET-OMat, screening and relaxations of candidate slabs, 3 runs (at most 112 atoms): from 25 s (1 face) to 5.0 min (14 faces) on 16 vCPUs, summing to 6.1 min.", "r²SCAN relaxation in a fixed cell, 5 runs (cell with vacuum): from 17 s (12 atoms, 64 k-points, 6 steps) to 4.0 min (36 atoms, 16 k-points, 16 steps) on 16 vCPUs (AMD EPYC), summing to 8.2 min.", "r²SCAN single point, 8 runs: from 12 s (12 atoms, 576 k-points) to 92 s (48 atoms, 36 k-points, cell with vacuum) on 16 vCPUs (AMD EPYC), summing to 7.7 min.", "r²SCAN single point (12 atoms, 144 k-points, cell with vacuum): 39 s on 4 vCPUs (AMD EPYC).", "r²SCAN single point with band energies (24 atoms, 84 k-points, bands at 22 k-points, cell with vacuum): 73 s on 16 vCPUs (AMD EPYC).", "Together these used 6.3 vCPU-hours.", "These runs were for 5 cuts of its faces together."]}}